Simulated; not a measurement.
{"formula": "MgTi2O4", "space_group": "I4_1/a", "property": "phonon spectrum", "method": {"name": "harmonic phonons by finite displacements in r²SCAN+U", "program": "The DFT code for the forces and phonopy 4.13 for the interpolation, with our own scripts for the force constants and sums", "known_error": "In our tests of r²SCAN on magnetic insulators, mostly with a U, the highest optical frequency at Γ, without any longitudinal shift, was typically 1% from the measured one and at worst 35% (17 crystals), and the entropy, which lacks the spins' part, up to 22% too low (4)."}, "notes": ["The force constants are from frozen waves at 8 distinct wavevectors, on a superlattice that is at least 12 Å across.", "Its magnetic state has less symmetry than its space group, as has any distortion that comes with it, which can split modes, and where it makes two kinds of one named point, the softer is listed.", "The LO–TO splitting is from Born charges and ε∞ found by perturbation theory with PBEsol+U, on the crystal as relaxed in PBEsol+U, so the longitudinal modes and the highest frequency are less sure than the rest.", "The optical frequencies at Γ are without the shift of the longitudinal modes.", "The sums over the modes are given whether or not the crystal survives to each temperature, and leave out anharmonicity, thermal expansion and the spins' part.", "An instability between the calculated wavevectors could be missed, as could a weak one to a uniform strain.", "The Debye temperature is that of a Debye spectrum with the same mean frequency, and can lie far from the usual one, which rests on the sound waves.", "The dispersion's lines are in the reciprocal axes of the conventional cell, and run from Γ up to the wave that doubles the primitive cell. A point with * is interpolated, which is least sure for the lowest branches, and can make a real mode imaginary. At ζ = 0 the longitudinal modes have their shift for that direction. The moments make some equivalent directions unlike. Each line is only one of those, and its indices don't say which.", "Wavevectors q are in the reciprocal axes of the conventional cell.", "The remaining notes are on the crystal's structure and ground state.", "r²SCAN+U can choose the wrong magnetic order, or give one to a crystal that really has none.", "A U can give moments to a compound with one d electron that really has none, as it does the metal SrVO₃, and VO₂, whose ions really pair.", "With a U, an order of the d orbitals can distort a crystal far more than it really does."], "caution": "Some of these results are doubtful; see the notes after them.", "structure": {"origin_choice": 2, "cell": {"a": 6.039, "c": 8.625}, "sites": [["Mg", "4a", 0, 0.25, 0.125], ["Ti", "8d", 0, 0, 0.5], ["O", "16f", 0.0117, 0.0211, 0.7442]], "relaxed_in": "r²SCAN+U (U = 1.4 eV on Ti)", "starting_structure": "a calculated one from the Materials Project"}, "values": {"has_imaginary_modes": false, "highest_frequency_cm-1": 713, "optical_frequencies_at_gamma_cm-1": [154, 171, 171, 200, 200, 234, 266, 274, 285, 298, 298, 364, 364, 370, 379, 379, 382, 382, 383, 391, 398, 407, 407, 407, 426, 431, 453, 467, 477, 507, 507, 565, 565, 566, 566, 572, 585, 603, 633], "highest_longitudinal_frequency_at_gamma_cm-1": 713, "frequencies_at_zone_boundary_cm-1": {"q = (1/2, 0, 1/2)": [108, 112, 150, 157, 164, 192, 211, 223, 229, 265, 272, 273, 307, 331, 337, 348, 365, 365, 368, 374, 380, 386, 396, 405, 407, 411, 423, 431, 461, 466, 479, 501, 519, 522, 549, 556, 563, 570, 585, 595, 644, 674], "q = (0, 0, 1)": [135, 137, 147, 150, 202, 202, 204, 212, 212, 218, 288, 289, 295, 295, 342, 342, 364, 364, 383, 383, 395, 397, 398, 398, 403, 403, 426, 427, 429, 429, 525, 526, 526, 526, 539, 539, 573, 585, 590, 590, 627, 627], "q = (1/2, 1/2, 0)": [138, 140, 148, 154, 204, 212, 241, 241, 245, 246, 289, 290, 291, 293, 332, 334, 364, 365, 372, 374, 391, 392, 398, 398, 411, 413, 422, 424, 438, 438, 517, 521, 525, 529, 550, 550, 564, 564, 601, 607, 630, 634]}, "dispersion_cm-1": {"(ζ, 0, 0)": {"ζ = 0": [0, 0, 0, 154, 171, 174, 200, 206, 234, 266, 274, 285, 298, 298, 364, 370, 374, 379, 379, 382, 383, 391, 398, 406, 407, 407, 425, 431, 453, 467, 477, 498, 507, 508, 565, 566, 566, 572, 585, 603, 633, 713], "ζ = 1/2*": [106, 119, 156, 168, 171, 190, 204, 217, 229, 258, 267, 274, 321, 337, 340, 343, 347, 364, 366, 375, 394, 396, 397, 402, 405, 412, 414, 423, 445, 458, 500, 508, 517, 523, 550, 554, 567, 572, 584, 606, 622, 683], "ζ = 1": [135, 137, 147, 150, 202, 202, 204, 212, 212, 218, 288, 289, 295, 295, 342, 342, 364, 364, 383, 383, 395, 397, 398, 398, 403, 403, 426, 427, 429, 429, 525, 526, 526, 526, 539, 539, 573, 585, 590, 590, 627, 627]}, "(ζ, ζ, 0)": {"ζ = 0": [0, 0, 0, 154, 171, 174, 200, 206, 234, 266, 274, 285, 298, 298, 364, 370, 374, 379, 379, 382, 383, 391, 398, 406, 407, 407, 425, 431, 453, 467, 477, 498, 507, 508, 565, 566, 566, 572, 585, 603, 633, 713], "ζ = 1/4*": [83, 97, 148, 156, 168, 192, 203, 223, 228, 259, 270, 276, 283, 320, 360, 370, 374, 376, 379, 383, 387, 392, 395, 400, 404, 408, 410, 425, 439, 452, 490, 506, 516, 520, 560, 562, 571, 573, 586, 599, 627, 690], "ζ = 1/2": [138, 140, 148, 154, 204, 212, 241, 241, 245, 246, 289, 290, 291, 293, 332, 334, 364, 365, 372, 374, 391, 392, 398, 398, 411, 413, 422, 424, 438, 438, 517, 521, 525, 529, 550, 550, 564, 564, 601, 607, 630, 634]}, "(0, 0, ζ)": {"ζ = 0": [0, 0, 0, 154, 171, 171, 200, 200, 234, 269, 274, 285, 298, 298, 364, 364, 370, 379, 379, 382, 382, 383, 391, 407, 407, 407, 425, 430, 453, 460, 477, 507, 507, 538, 565, 565, 566, 566, 572, 603, 633, 679], "ζ = 1/2*": [74, 78, 137, 169, 169, 170, 211, 212, 221, 229, 267, 286, 286, 332, 347, 349, 367, 368, 376, 382, 395, 397, 398, 407, 409, 417, 420, 420, 440, 452, 489, 514, 515, 532, 548, 549, 574, 580, 581, 600, 622, 662], "ζ = 1": [135, 137, 147, 150, 202, 202, 204, 212, 212, 218, 288, 289, 295, 295, 342, 342, 364, 364, 383, 383, 395, 397, 398, 398, 403, 403, 426, 427, 429, 429, 525, 526, 526, 526, 539, 539, 573, 585, 590, 590, 627, 627]}}, "density_of_states": {"bin_width_cm-1": 40, "percent_of_modes": [0, 1, 2, 5, 7, 7, 5, 5, 8, 16, 13, 4, 6, 8, 8, 5, 2, 0]}, "mean_frequency_cm-1": 383, "mean_frequency_by_element_cm-1": {"Mg": 334, "Ti": 287, "O": 443}, "debye_temperature_of_the_mean_frequency_K": 734, "widest_gap_cm-1": 8, "branch_groups": [{"branches": 30, "range_cm-1": [0, 467], "kinetic_energy_percent": {"O": 47, "Ti": 36, "Mg": 17}}, {"branches": 12, "range_cm-1": [475, 713], "kinetic_energy_percent": {"O": 84}}], "zero_point_energy_meV_per_atom": 71.2, "vibrational_free_energy_meV_per_atom": {"50 K": 71, "100 K": 70, "200 K": 65, "298 K": 52, "600 K": -22, "1000 K": -175}, "vibrational_entropy_J_per_K_mol_atoms": {"50 K": 0.4, "100 K": 2.4, "200 K": 9.0, "298 K": 15.5, "600 K": 30.4, "1000 K": 42.5}, "isochoric_heat_capacity_J_per_K_mol_atoms": {"50 K": 1.2, "100 K": 5.4, "200 K": 14.0, "298 K": 18.6, "600 K": 23.1, "1000 K": 24.2}, "isochoric_specific_heat_at_298_K_J_per_g_K": 0.708, "mean_on_site_force_constant_N_per_m": {"Mg": 180, "Ti": 284, "O": 200}, "rms_displacement_along_one_axis_at_298_K_Å": {"Mg": 0.072, "Ti": 0.065, "O": 0.072}, "rms_displacement_along_one_axis_at_0_K_Å": {"Mg": 0.049, "Ti": 0.039, "O": 0.053}, "rms_displacement_by_axis_at_298_K_Å": {"Mg": {"c": 0.074, "perpendicular to c": 0.071}, "Ti": {"c": 0.066, "perpendicular to c": 0.064}, "O": {"c": 0.074, "perpendicular to c": 0.071}}}, "ground_state": {"method": "r²SCAN+U", "program": "dft", "energy_above_hull_meV_per_atom": 0, "magnetic_order": "antiferromagnetic"}, "notes_on_the_results": {"notes": ["The zone's boundary is listed only where a wave doubles the cell. The softest mode there has 62% of its kinetic energy on Ti and 33% on O, and moves the atoms mostly perpendicular to c. Ti moves furthest.", "The forces are those of its calculated antiferromagnetic order at 0 K.", "Its d or f orbitals are ordered, and how its modes split depends on which of their states the search found.", "The remaining notes are on the crystal's structure and ground state.", "The crystal's relaxation began in space group Fd-3m with 14 atoms in the primitive cell, and didn't keep that symmetry."]}, "run_times": {"this_property": ["r²SCAN+U single point, 379 runs (spin-polarised): from 43 s (28 atoms, 192 k-points) to 4.8 min (56 atoms, 96 k-points) on 16 vCPUs, summing to 15 h.", "PBEsol+U single point, 2 runs (28 atoms, 36 k-points, spin-polarised): 11 to 14 s each on 16 vCPUs (AMD EPYC).", "PBEsol+U search for the lowest filling of the orbitals (28 atoms, 8 k-points, spin-polarised, light settings): 81 s on 4 vCPUs (AMD EPYC).", "PBEsol+U relaxation, 2 runs (28 atoms, spin-polarised): 22 s (108 k-points, 2 steps) and 32 s (36 k-points, 8 steps) on 16 vCPUs (AMD EPYC).", "PBEsol+U single point with band energies, 3 runs (28 atoms, 108 k-points, spin-polarised): from 16 s (bands at 9 k-points) to 30 s (bands at 54 k-points) on 16 vCPUs (AMD EPYC), summing to 63 s.", "PBEsol+U DFPT permittivity and Born charges with their ground state (28 atoms, 64 k-points, 64-point k-mesh for the field's response in a reduced basis, spin-polarised): 6.2 min on 16 vCPUs (AMD EPYC).", "phonopy, phonon spectrum and thermal properties from given force constants (14 atoms): 38 s on 4 vCPUs (Intel Xeon).", "phonopy, phonon density of states from given force constants (14 atoms): 14 s on 4 vCPUs (Intel Xeon).", "phonopy, phonon dispersion from given force constants (14 atoms): 1 s on 4 vCPUs (Intel Xeon).", "Together these used 239 vCPU-hours."]}}